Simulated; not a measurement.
{"formula": "LaMnGa3", "space_group": "I-4m2", "property": "Bader charges", "method": {"name": "r²SCAN, with Bader's analysis of the density", "program": "our DFT code", "known_error": "In our tests on over 100 crystals, our DFT code's and VASP's mean charges of an element differed by 0.01 e in the median, and by about 0.3 e at most, in perchlorates, where our DFT code's match a calculation with all the electrons."}, "notes": ["Sites are numbered by element in the order of the structure's list, and are given only where an element's atoms differ by 0.05 e or more.", "A Bader charge is not an oxidation state: in a salt it's usually smaller, and in an alloy it also counts how the atoms share the space.", "Our own script averages the atoms' charges, and gives any maximum of the density on a bond between two like atoms of a non-metal or metalloid to those atoms.", "Electrons between the atoms, as in an electride, count as an atom's unless the density has a maximum there.", "The remaining notes are on the crystal's structure and ground state.", "r²SCAN can give a metal moments that are too large, or that the real one lacks, and can choose the wrong order."], "structure": {"cell": {"a": 4.268, "c": 10.99}, "sites": [["La", "2a", 0, 0, 0], ["Mn", "2c", 0, 0.5, 0.25], ["Ga", "2d", 0, 0.5, 0.75], ["Ga", "4e", 0, 0, 0.3848]], "relaxed_in": "r²SCAN", "starting_structure": "a calculated one from the Alexandria database"}, "values": {"mean_charges_e": {"La": 1.44, "Mn": 0.33, "Ga": -0.59}, "charges_of_unlike_sites_e": {"Ga1": -0.31, "Ga2": -0.73}, "mean_basin_volumes_Å3": {"La": 23.0, "Mn": 15.9, "Ga": 20.4}}, "ground_state": {"method": "r²SCAN", "program": "our DFT code", "energy_above_hull_meV_per_atom": 7, "magnetic_order": "ferromagnetic"}, "run_times": {"this_property": ["Our DFT code, r²SCAN single point with Bader charges (5 atoms, 864 k-points, spin-polarised): 48 s on 4 vCPUs (AMD EPYC)."]}}